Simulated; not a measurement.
{"formula": "Ba3WO6", "space_group": "R-3", "property": "Seebeck coefficient against doping and temperature", "of": {"carriers": "electrons"}, "method": {"name": "Boltzmann equation at a constant relaxation time, on HSE06's bands with spin–orbit coupling, as our own script fitted them to its levels and r²SCAN's", "program": "The DFT code and BoltzTraP2 26.3.1", "known_error": "In our only tests with gaps over 1 eV in r²SCAN, on three oxides and TiCoSb, whose gaps reach 2.2 eV, it fell short of all 14 measured coefficients, typically by a third."}, "notes": ["BoltzTraP2 interpolated the bands from 86 k-points that symmetry leaves distinct, and misses further points near the edges by about 2 meV.", "Each mass is that of one parabolic band with as many electrons and the same conductivity or Seebeck coefficient.", "The values without an axis are for grains of all orientations side by side.", "While one sign of carrier conducts, the coefficient depends on how the relaxation time changes with energy, and not on its length. The second set of values has scattering in proportion to the density of states, which in doped crystals missed measurements by more, nearly always falling short, and sometimes had the wrong sign.", "The highest power factor is sought among the dopings of 10¹⁷ to 10²¹ per cm³ that give the coefficient the carriers' own sign, and leave the Fermi level within 0.5 eV of the gap.", "Doping only moves the Fermi level in the static crystal's bands, which is crude at 10²¹ per cm³. Phonon drag and polarons are left out, and whether the crystal can be so doped or so heated isn't calculated.", "The remaining notes are on the crystal's structure and ground state.", "In a wide-gap oxide of Ti, V, Nb, Ta, Mo or W, the gap in r²SCAN is typically 0 to 15% below the measured edge of absorption, by our tests."], "values": {"net_doping_per_cm3": [1e+18, 1e+19, 1e+20, 1e+21], "seebeck_coefficient_microvolt_per_K": {"300 K": [-603, -406, -215, -58], "600 K": [-683, -484, -288, -102], "900 K": [-725, -527, -329, -137]}, "seebeck_coefficient_with_scattering_by_density_of_states_microvolt_per_K": {"300 K": [-544, -346, -160, -12], "600 K": [-628, -430, -234, -55], "900 K": [-677, -478, -281, -91]}, "seebeck_coefficient_by_axis_microvolt_per_K": {"a": {"300 K": [-602, -405, -214, -56], "600 K": [-681, -483, -286, -101], "900 K": [-724, -526, -328, -136]}, "c": {"300 K": [-606, -408, -217, -61], "600 K": [-686, -488, -291, -104], "900 K": [-727, -528, -331, -138]}}, "conductivity_over_relaxation_time_1e18_per_ohm_m_s": {"300 K": [0.023, 0.23, 2.2, 16], "600 K": [0.017, 0.17, 1.6, 12], "900 K": [0.012, 0.12, 1.2, 9.4]}, "conductivity_over_relaxation_time_by_axis_1e18_per_ohm_m_s": {"a": {"300 K": [0.023, 0.23, 2.3, 16], "600 K": [0.017, 0.17, 1.7, 12], "900 K": [0.012, 0.12, 1.2, 9.5]}, "c": {"300 K": [0.021, 0.21, 2.1, 15], "600 K": [0.016, 0.16, 1.6, 12], "900 K": [0.012, 0.12, 1.1, 9.1]}}, "fermi_level_above_the_conduction_band_bottom_eV": {"300 K": [-0.12, -0.06, 0.01, 0.12], "600 K": [-0.3, -0.18, -0.06, 0.1], "900 K": [-0.51, -0.33, -0.15, 0.06]}, "conductivity_mass_in_electron_masses": {"300 K": [1.2, 1.2, 1.3, 1.8], "600 K": [1.7, 1.7, 1.7, 2.3], "900 K": [2.3, 2.3, 2.4, 3.0]}, "seebeck_mass_in_electron_masses": {"300 K": [2.3, 2.3, 2.3, 2.0], "600 K": [2.2, 2.2, 2.1, 1.8], "900 K": [2.0, 2.0, 2.0, 1.8]}, "highest_power_factor_over_relaxation_time_1e10_W_per_m_K2_s": {"300 K": 11, "600 K": 18, "900 K": 20}, "doping_at_that_power_factor_per_cm3": {"300 K": 2e+20, "600 K": 4e+20, "900 K": 5e+20}, "seebeck_coefficient_at_that_power_factor_microvolt_per_K": {"300 K": -157, "600 K": -183, "900 K": -190}, "gap_of_these_bands_eV": 4.43}, "structure": {"cell": {"a": 10.314, "c": 12.033}, "sites": [["Ba", "18f", 0.0392, 0.269, 0.2076], ["W", "3a", 0, 0, 0], ["W", "3b", 0, 0, 0.5], ["O", "18f", 0.0245, 0.1633, 0.9059], ["O", "18f", 0.0229, 0.1674, 0.4105]], "relaxed_in": "r²SCAN", "starting_structure": "a calculated one from the Alexandria database"}, "ground_state": {"method": "r²SCAN", "program": "dft", "energy_above_hull_meV_per_atom": 66, "magnetic_order": "none"}, "notes_on_the_results": {"notes": ["The bands are r²SCAN's, corrected by a fit to HSE06's own levels at 36 k-points. Near the edges the fit misses a point that is left out of it by about 1 meV, on average.", "The bands have a gap of 4.43 eV, against a gap of 3.40 eV in r²SCAN with spin–orbit coupling.", "Within 0.3 eV of their bottom, the conduction bands have minima at the zone-boundary point k = (0.5, 0.5, 0) (3 valleys), at the zone-boundary point k = (0, 1, 0.5) (one valley, 0.22 eV higher) and at the zone-boundary point k = (0, 1, 0.5) (one valley, 0.27 eV higher). Here k is in the reciprocal axes of the conventional cell. Valleys with a barrier of under 15 meV between them count as one.", "The remaining notes are on the crystal's structure and ground state.", "The crystal lies 66 meV per atom above another structure of this formula, one built by analogy with a form of Sr₃WO₆, in space group P1."]}, "run_times": {"this_property": ["r²SCAN+SOC single point with band energies, 4 runs (20 atoms, 32 k-points): from 21 s (bands at 6 k-points) to 72 s (bands at 47 k-points) on 16 vCPUs (Intel Xeon), summing to 3.5 min.", "Gaussian-process model of a hybrid's correction to the bands, 3 runs: 1 to 2 s each on 4 vCPUs (AMD EPYC), summing to 5 s.", "HSE06+SOC single point with band energies, 5 runs (20 atoms, 3×3×3 k-mesh, bands at 6 k-points, light settings): 2.2 to 5.2 min each on 32 vCPUs (Intel Xeon), summing to 19 min.", "BoltzTraP2, band interpolation and Boltzmann transport (20 atoms, 23 bands, 86 irreducible k-points): 5 s on 4 vCPUs (AMD EPYC).", "BoltzTraP2, band interpolation and search for valleys (20 atoms, 23 bands, 86 irreducible k-points): 2 s on 4 vCPUs (AMD EPYC).", "Together these used 11 vCPU-hours."]}}